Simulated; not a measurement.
{"formula": "Cs2RbYF6", "space_group": "Fm-3m", "property": "Seebeck coefficient against doping and temperature", "of": {"carriers": "holes"}, "method": {"name": "Boltzmann equation at a constant relaxation time, on r²SCAN's bands with spin–orbit coupling", "program": "The DFT code and BoltzTraP2 26.3.1", "known_error": "In our only tests with gaps over 1 eV in r²SCAN, on three oxides and TiCoSb, whose gaps reach 2.2 eV, it fell short of all 14 measured coefficients, typically by a third."}, "notes": ["BoltzTraP2 interpolated the bands from 46 k-points that symmetry leaves distinct, and misses further points near the edges by about 3 meV.", "Each mass is that of one parabolic band with as many holes and the same conductivity or Seebeck coefficient.", "While one sign of carrier conducts, the coefficient depends on how the relaxation time changes with energy, and not on its length. The second set of values has scattering in proportion to the density of states, which in doped crystals missed measurements by more, nearly always falling short, and sometimes had the wrong sign.", "Doping only moves the Fermi level in the static crystal's bands, which is crude at 10²¹ per cm³. Phonon drag and polarons are left out, and whether the crystal can be so doped or so heated isn't calculated.", "The remaining notes are on the crystal's structure and ground state.", "A real form can lie above another if it is made at high pressure or temperature. DFT can also misrank two forms, as r²SCAN puts rutile above anatase, and hcp Co above bcc.", "The gap of a halide in r²SCAN is typically 25 to 35% too narrow, by our tests."], "caution": "Some of these results are doubtful; see the notes after them.", "structure": {"cell": {"a": 9.652}, "sites": [["Cs", "8c", 0.25, 0.25, 0.25], ["Rb", "4a", 0, 0, 0], ["Y", "4b", 0.5, 0.5, 0.5], ["F", "24e", 0.2758, 0, 0]], "relaxed_in": "r²SCAN", "starting_structure": "a measured one from the Crystallography Open Database"}, "values": {"net_doping_per_cm3": [1e+18, 1e+19, 1e+20, 1e+21], "seebeck_coefficient_microvolt_per_K": {"300 K": [820, 622, 424, 231], "600 K": [902, 703, 505, 308], "900 K": [934, 736, 538, 339]}, "seebeck_coefficient_with_scattering_by_density_of_states_microvolt_per_K": {"300 K": [749, 551, 353, 162], "600 K": [869, 671, 473, 279], "900 K": [930, 732, 533, 337]}, "conductivity_over_relaxation_time_1e18_per_ohm_m_s": {"300 K": [0.0058, 0.058, 0.57, 5.2], "600 K": [0.0031, 0.031, 0.3, 2.9], "900 K": [0.0022, 0.022, 0.22, 2.2]}, "fermi_level_below_the_valence_band_top_eV": {"300 K": [-0.19, -0.13, -0.07, -0.01], "600 K": [-0.45, -0.33, -0.21, -0.09], "900 K": [-0.72, -0.54, -0.36, -0.18]}, "conductivity_mass_in_electron_masses": {"300 K": [4.9, 4.9, 4.9, 5.4], "600 K": [9.2, 9.2, 9.3, 9.6], "900 K": [13, 13, 13, 13]}, "seebeck_mass_in_electron_masses": {"300 K": [13, 13, 13, 13], "600 K": [12, 12, 12, 12], "900 K": [10, 10, 10, 10]}, "highest_power_factor_over_relaxation_time_1e10_W_per_m_K2_s": {"300 K": 28, "600 K": 28, "900 K": 25}, "doping_at_that_power_factor_per_cm3": {"300 K": 1e+21, "600 K": 1e+21, "900 K": 1e+21}, "seebeck_coefficient_at_that_power_factor_microvolt_per_K": {"300 K": 231, "600 K": 308, "900 K": 339}, "gap_of_these_bands_eV": 7.18}, "ground_state": {"method": "r²SCAN", "program": "dft", "energy_above_hull_meV_per_atom": 11, "magnetic_order": "none"}, "notes_on_the_results": {"notes": ["The bands have a gap of 7.18 eV, against a gap of 7.22 eV without spin–orbit coupling.", "Within 0.3 eV of their top, the valence bands have maxima at X (one valley), at Γ (one valley, 0.01 eV lower), at W (one valley, 0.05 eV lower), at Γ (one valley, shared by 2 bands, 0.06 eV lower) and further off at other points. Valleys with a barrier of under 15 meV between them count as one.", "The highest power factor is sought among the dopings of 10¹⁷ to 10²¹ per cm³ that give the coefficient the carriers' own sign, and leave the Fermi level within 0.5 eV of the gap. At 300, 600 and 900 K it is still rising at one of those limits.", "The remaining notes are on the crystal's structure and ground state.", "The crystal lies 11 meV per atom above another structure of this formula, one from Alexandria in space group P-1."]}, "run_times": {"this_property": ["r²SCAN+SOC single point with band energies, 2 runs (10 atoms, 4×4×4 k-mesh): 8 s (bands at 16 k-points) and 14 s (bands at 55 k-points) on 16 vCPUs (AMD EPYC).", "r²SCAN+SOC single point with band energies (10 atoms, 4×4×4 k-mesh, bands at 7 k-points): 11 s on 4 vCPUs (AMD EPYC).", "BoltzTraP2, band interpolation and Boltzmann transport (10 atoms, 19 bands, 46 irreducible k-points): 8 s on 4 vCPUs (AMD EPYC).", "BoltzTraP2, band interpolation and search for valleys (10 atoms, 19 bands, 46 irreducible k-points): 4 s on 4 vCPUs (AMD EPYC).", "Together these used 7.4 vCPU-minutes."]}}